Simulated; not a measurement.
{"formula": "NiFe2O4", "space_group": "Imma", "property": "the gap in a hybrid made for molecules, with unscreened exchange at long range", "method": {"name": "a long-range corrected hybrid, starting from the crystal as relaxed in r²SCAN+U (U = 2.4 eV on Ni and 2.5 eV on Fe)", "program": "dft", "settings": {"hybrid": "CAM-B3LYP"}, "run_in": "CAM-B3LYP", "as_run": ["The DFT code calculated the crystal as relaxed in r²SCAN+U, with no atom moved and in its magnetic order, in CAM-B3LYP, which has 19% exact exchange at short range and 65% at long range, with parameters fitted to molecules."], "in_general": "CAM-B3LYP (Yanai et al., 2004) and LC-ωPBE (Vydrov and Scuseria, 2006) lack a crystal's screening. Spin–orbit coupling and zero-point motion are left out. Allowing for those, in our tests CAM-B3LYP's gaps were 1 to 3 eV too wide in semiconductors and main-group oxides, and LC-ωPBE's 4 to 5, reaching 5 and 7 with partly filled d shells. CAM-B3LYP was within about 1 eV in alkali halides and alkaline-earth fluorides. The DFT code gives the levels and the moments. Our own scripts find the band edges, taking levels between the k-mesh's points from a like hybrid of shorter range.", "caveats": ["The real crystal is a cubic inverse spinel, with Ni and Fe mixed on the octahedral sites. This is an ordered model of it, in Imma, whose a and b axes lie at 45° to the cube's."]}, "notes": ["The DFT code calculated the crystal as relaxed in r²SCAN+U, with no atom moved and in its magnetic order, in CAM-B3LYP, which has 19% exact exchange at short range and 65% at long range, with parameters fitted to molecules."], "structure": {"cell": {"a": 5.931, "b": 5.904, "c": 8.333}, "sites": [["Ni", "4a", 0, 0, 0], ["Fe", "4c", 0.25, 0.25, 0.25], ["Fe", "4e", 0, 0.25, 0.6211], ["O", "8h", 0, 0.0145, 0.2481], ["O", "8i", 0.2411, 0.25, 0.0095]], "relaxed_in": "r²SCAN+U (U = 2.4 eV on Ni and 2.5 eV on Fe)", "starting_structure": "a calculated one from the Materials Project"}, "values": {"band_gap_by_CAM-B3LYP_in_eV": 5.64}, "notes_on_the_results": {"notes": ["Band gap (CAM-B3LYP): 5.64 eV, from the top of the valence bands at Γ in the majority spin to the bottom of the conduction bands at Γ in the other. The least direct gap within one spin is 6.20 eV, at Γ. r²SCAN+U's own gap is 1.70 eV, and its least direct gap within one spin is 2.35 eV.", "Moments in CAM-B3LYP: Ni 1.67 (1.64 before), Fe1 4.02 (3.96 before), Fe2 3.79 (3.73 before) μB, with a net moment of 2.00 μB per formula unit."]}, "run_times": {"this_calculation": ["CAM-B3LYP single point (14 atoms, 48 k-points, spin-polarised): 2.0 min on 16 vCPUs (Intel Xeon).", "The DFT code, double-range-separated hybrid single point with band energies (14 atoms, 48 k-points, bands at 4 k-points, spin-polarised): 1.9 min on 16 vCPUs (Intel Xeon).", "Together these used 61 vCPU-minutes."]}}